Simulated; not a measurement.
{"formula": "KLaGeS4", "space_group": "P2_1", "property": "spin–orbit splittings at the band edges", "method": {"name": "r²SCAN with spin–orbit coupling", "program": "dft", "known_error": "In our tests on 11 semiconductors with no atom heavier than tellurium, r²SCAN's split-off energies were typically 5% under the measured ones (in Carrier and Wei, arXiv:cond-mat/0403409), while its gaps are usually too narrow, and its spin splittings have had only one test against measurement (Sakano et al., arXiv:1205.3005)."}, "notes": ["The bands, and so the gap, were made self-consistent with spin–orbit coupling, with no atom moved.", "Coordinates of k are in the reciprocal axes of the conventional cell.", "The remaining notes are on the crystal's structure and ground state.", "The gap in r²SCAN+rVV10 is typically 20 to 30% too narrow, by our tests."], "values": {"r²SCAN_gap_without_the_coupling_eV": 2.76, "r²SCAN_gap_with_the_coupling_eV": 2.75, "valence_top_at": "Γ", "conduction_bottom_at": "zone-boundary point k = (0.5, 0, 0)", "valence_spin_splitting_meV": 0, "valence_spin_splitting_coefficient_α_eV_Å": "under 0.05", "conduction_spin_splitting_meV": 0, "conduction_spin_splitting_coefficient_α_eV_Å": "under 0.05"}, "measured": ["Measured: band gap 3.4 eV (monoclinic).", "Measured: band gap 3.34 eV."], "structure": {"cell": {"a": 6.664, "b": 6.704, "c": 8.609, "beta": 107.6}, "sites": [["K", "2a", 0.2311, 0, 0.4347], ["La", "2a", 0.2674, 0.0132, 0.9451], ["Ge", "2a", 0.2837, 0.4869, 0.1884], ["S", "2a", 0.0865, 0.4844, 0.3496], ["S", "2a", 0.0912, 0.4485, 0.9292], ["S", "2a", 0.481, 0.7438, 0.7661], ["S", "2a", 0.4853, 0.7549, 0.2217]], "relaxed_in": "r²SCAN+rVV10", "starting_structure": "a calculated one from the Materials Project"}, "ground_state": {"method": "r²SCAN+rVV10", "program": "dft", "energy_above_hull_meV_per_atom": 0, "magnetic_order": "none"}, "notes_on_the_results": {"notes": ["Without the coupling, neither edge is a threefold level that lies clear of the other bands, so no split-off energy is given.", "Spins at the valence edge: the band's two branches lie within 1 meV of each other. Near Γ they have no splitting that is linear in k, or one with a coefficient under 0.05 eV Å. The fit gives about 0.043, which is too small to be resolved here.", "Spins at the conduction edge: the band's two branches lie within 1 meV of each other. Near the zone-boundary point k = (0.5, 0, 0) they have no splitting that is linear in k, or one with a coefficient under 0.05 eV Å. The fit gives about 0.010, which is too small to be resolved here."]}, "run_times": {"this_property": ["r²SCAN single point (14 atoms, 24 k-points): 15 s on 4 vCPUs (AMD EPYC).", "r²SCAN single point (14 atoms, 120 k-points): 12 s on 16 vCPUs (AMD EPYC).", "r²SCAN single point with band energies, 2 runs (14 atoms, 24 k-points): 12 s (bands at 44 k-points) and 20 s (bands at 85 k-points) on 16 vCPUs (AMD EPYC).", "r²SCAN single point with band energies (14 atoms, 24 k-points, bands at 20 k-points): 21 s on 4 vCPUs (AMD EPYC).", "r²SCAN+SOC single point with band energies (14 atoms, 24 k-points, with a search for the band edges over many further k-points): 82 s on 16 vCPUs (AMD EPYC).", "Together these used 36 vCPU-minutes."]}}